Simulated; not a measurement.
{"subject": "A step of wet etching: the Si–C bond of SiF₃–CH₂NH₂, attacked in water by OH⁻, with 3 further water molecules", "context": "The cluster is a free molecule that stands for one site of a low-k film, as made or after a plasma, with no lattice to hold it. The etchant is met in TMAH, KOH and ammonia baths. Clusters and etchants are crossed systematically, so this needn't be a workable etch, and one step's rate isn't a film's etch rate.", "cluster_smiles": "N[CH2:2][Si:1](F)(F)F", "etchant_smiles": "[OH-:3]", "numbered_atoms": "1 is the centre, 2 leaves it, and 3 or an atom like it attacks. Protons on N, O, S and halogens are free to move, so the names are of the starting forms.", "total_charge": -1, "method": {"search": "A learned potential (OrbMol-v2), with a correction for the solvent that we fitted to DFT, searched at random for the complexes, intermediates and saddles, with protons passing directly or by way of the other molecules. It kept only paths on which the named etchant breaks the named bond, though a water may bind the centre too, and which leave the cluster's other bonds whole. So an attack by another of the molecules, on another bond or on a capping group may be faster. Most of that search ran on a quicker network that we taught to copy the potential, which then refined the lowest. All structures are closed shells, so no path by way of radicals, or of the solid's own electrons and holes, was searched.", "structures_and_vibrations": "B3LYP-D4 in PySCF, in a C-PCM continuum of water with SMD's radii (but at least 2 Å for metals), then converged the lowest candidates, followed each saddle downhill to both its ends by relaxations in short steps, and gave the vibrations, by differences of its forces. Its basis is def2-SVP on H to F, and def2-TZVP on heavier atoms without the main groups' f functions, with diffuse functions on N, chalcogens and halogens. Every structure, vibration and energy here is from DFT or beyond. ", "energies": "Final energies are single points by PySCF, in the def2-TZVPD basis with density fitting, in SMD's continuum of water at 25 °C, with SMD18's radii for Br and I and at least 2 Å for each metal. Elements past Kr have def2's scalar-relativistic core potentials, and there is no other relativity, no spin–orbit coupling and no counterpoise correction. The second continuum is C-PCM, with 1.2 times the van der Waals radii (1.32 Å for H, and at least 2.4 Å for metals) and no surface tensions. The values in a vacuum are on the same structures. There most ions with two or more negative charges don't bind their last electrons, which only the basis holds in. CCSD(T) is a composite estimate of its basis limit in a vacuum, with ωB97M-V's solvation energy added: Hartree–Fock in quadruple zeta, MP2's correlation extrapolated from triple and quadruple zeta (both by PySCF), and Psi4's DLPNO-CCSD(T) less its local MP2 in triple zeta, with its normal cut-offs, but for a tight one on pairs and looser ones on triples. The bases are jun-cc-pV(n+d)Z for H, B to F and Al to Cl, cc-pwCVnZ for the d block, and aug-cc-pwCVnZ less its highest diffuse shell for the heavier p block, with core potentials from Cu on. The d block's outer cores and the heavier p block's d shells are correlated, and other cores are frozen. On 14 small reactions of ours, the local approximation was 0.014 eV (0.6% of their mean size) from canonical CCSD(T) on average, and at most 0.04 eV (3%), and bound every complex a little too weakly.", "charges_and_bond_orders": "Charges, Wiberg's bond orders (both in intrinsic atomic orbitals) and frontier levels are ωB97M-V's in SMD. Atoms are numbered by their lines in that point's own structure, and angles are in degrees.", "free_energies": "A free energy adds to each method's energy the zero-point and thermal terms of a rigid rotor and harmonic oscillator, with Grimme's free-rotor entropy for soft modes, at 1 mol/L. Each state is the lowest arrangement that was found for it, with no symmetry number or entropy of conformers, so values are for one bond. Changes of conformer and of hydrogen bonds, the moves of protons away from an intermediate's centre or within the reactants' and products' complexes, and a metal's uptake of water are all taken to be fast.", "barriers_and_rates": "The barrier is the largest rise in free energy along the path, from the separate reactants, their complex, or any intermediate that is reached before that rise's top. B3LYP-D4, with estimated thermal terms, judges which minima off the path are so reached. But where such a minimum seemed deep enough to raise the barrier, and its way in lay within about 30 kJ/mol of that top, ωB97M-V at 25 °C settles it for all methods. Every method's barrier is along the path that is lowest by ωB97M-V, which needn't be its own lowest. Rates are Eyring's, with no tunnelling or recrossing. The continuum is that of pure water at 25 °C at every temperature, which is a rough stand-in for a hot or concentrated bath, and its own entropy is counted in the energy. Bringing molecules together costs a gas's entropy here, so a barrier from the separate reactants probably grows too fast with temperature, by roughly 15 kJ/mol in 100 K, and these rates give no reliable activation energy."}, "known_errors": "These calculations missed their check against measurements, in every method. On 31 measured rates of molecules in water, ωB97M-V's barriers are 13 kJ/mol (17%) off on average, which is over a hundredfold in rate. It orders 49 of 53 clearly different pairs of molecules' rates rightly, but its differences are about as far off as the measured ones are large. Against 19 etch rates of Si, Ge and their compounds, each taken as one site's barrier, it's 27 kJ/mol (30%) off, and orders only 16 of 21 clear pairs rightly, so it doesn't predict selectivities. Its 22 activation energies are 30 kJ/mol (51%) too low on average. No molecule tested an oxidation, fluoride's attack on Si, or any bond of Si or Ge but Si–O, and nothing tested HfO₂, ZrO₂, a low-k film or any III–V compound but AlN. Water's own path also runs in such a bath, so a barrier above water's doesn't mean that this etchant slows the step. In our own tests, three new searches in place of the one, with an earlier and less thorough way of following them up, moved 102 barriers by 4 kJ/mol (6%) on average, 13 of them by over 10, and by at most 26. Converging and vibrating the structures again in a triple-zeta basis on every atom moved 21 smaller cases' barriers by 1.2 kJ/mol (1.4%) on average, and by at most 4. The forces leave out the grid's response. Adding it, on a finer grid, moved 34 structures' free energies by 0.3 kJ/mol on average (0.4% of a typical barrier), and by at most 3.", "separate_reactants": {"about": "The zero of every level is the cluster alone at 1 mol/L, and the etchant together with its waters at 1 mol/L, each in the continuum.", "cluster": {"centre": "Si3", "centre's_charge": 2.04, "centre's_neighbours": [{"atoms": "Si3–C2", "group": "CH₂(N), which leaves", "length_ang": 1.837, "bond_order": 0.82, "charge": -0.6}, {"atoms": "Si3–F4", "group": "F", "length_ang": 1.597, "bond_order": 0.66, "charge": -0.57, "hydrogen_bonds_accepted": 0, "angle_from_the_leaving_atom": 113}, {"atoms": "Si3–F5", "group": "F", "length_ang": 1.597, "bond_order": 0.66, "charge": -0.57, "hydrogen_bonds_accepted": 0, "angle_from_the_leaving_atom": 113}, {"atoms": "Si3–F6", "group": "F", "length_ang": 1.598, "bond_order": 0.66, "charge": -0.57, "hydrogen_bonds_accepted": 0, "angle_from_the_leaving_atom": 113}], "highest_filled_eV": -9.633, "lowest_empty_eV": 0.89}, "etchant_with_its_waters": {"molecules": "OH⁻ + 3 H₂O", "highest_filled_eV": -9.85}}, "mechanism": "associative: the centre takes a new group, and the bond breaks afterwards", "lowest_path_found": [{"point": "the reactants' complex", "molecules": "SiCH₄NF₃ + OH⁻ + 3 H₂O", "free_energy_at_25_C_kJ_per_mol": {"ωB97M-V": 30.3, "PBE0-D3(BJ)": 30.7, "r²SCAN-D4": 26.1, "LC-ωPBE-D3(BJ)": 33.5, "CCSD(T)": 32.6, "ωB97M-V in C-PCM": 37.1}, "energy_without_thermal_terms_by_ωB97M-V_kJ_per_mol": -30.2, "centre": "Si3", "centre's_charge": 2.01, "centre's_neighbours": [{"atoms": "Si3–C2", "group": "CH₂(N), which leaves", "length_ang": 1.84, "bond_order": 0.81, "charge": -0.6}, {"atoms": "Si3–F4", "group": "F", "length_ang": 1.602, "bond_order": 0.65, "charge": -0.58, "hydrogen_bonds_accepted": 0, "angle_from_the_leaving_atom": 111}, {"atoms": "Si3–F5", "group": "F", "length_ang": 1.595, "bond_order": 0.66, "charge": -0.57, "hydrogen_bonds_accepted": 0, "angle_from_the_leaving_atom": 113}, {"atoms": "Si3–F6", "group": "F", "length_ang": 1.594, "bond_order": 0.66, "charge": -0.57, "hydrogen_bonds_accepted": 0, "angle_from_the_leaving_atom": 116}], "imaginary_modes_counted_as_real_per_cm": ["77i"]}, {"point": "saddle 1", "what": "Between the two ends of its descents, Si3–O8 forms and H17 moves from O8 to O10.", "unstable_mode_per_cm": "64i", "that_mode_mostly_changes": ["Si3–O8"], "free_energy_at_25_C_kJ_per_mol": {"ωB97M-V": 41.6, "PBE0-D3(BJ)": 42.4, "r²SCAN-D4": 37.1, "LC-ωPBE-D3(BJ)": 47.5, "CCSD(T)": 43.7, "ωB97M-V in C-PCM": 44.0}, "energy_without_thermal_terms_by_ωB97M-V_kJ_per_mol": -24.0, "centre": "Si3", "centre's_charge": 2.0, "centre's_neighbours": [{"atoms": "Si3–C2", "group": "CH₂(N), which leaves", "length_ang": 1.845, "bond_order": 0.82, "charge": -0.6}, {"atoms": "Si3–F4", "group": "F", "length_ang": 1.594, "bond_order": 0.66, "charge": -0.56, "hydrogen_bonds_accepted": 0, "angle_from_the_leaving_atom": 117}, {"atoms": "Si3–F5", "group": "F", "length_ang": 1.608, "bond_order": 0.64, "charge": -0.58, "hydrogen_bonds_accepted": 0, "angle_from_the_leaving_atom": 107}, {"atoms": "Si3–F6", "group": "F", "length_ang": 1.597, "bond_order": 0.66, "charge": -0.57, "hydrogen_bonds_accepted": 0, "angle_from_the_leaving_atom": 116}, {"atoms": "Si3–O8", "group": "OH₂", "length_ang": 3.0, "bond_order": 0.06, "charge": -0.84, "hydrogen_bonds_accepted": 1, "angle_from_the_leaving_atom": 85}]}, {"point": "intermediate 1", "what": "an adduct", "molecules": "SiCH₅NOF₃⁻ + 3 H₂O", "free_energy_at_25_C_kJ_per_mol": {"ωB97M-V": -65.8, "PBE0-D3(BJ)": -59.7, "r²SCAN-D4": -66.2, "LC-ωPBE-D3(BJ)": -62.5, "CCSD(T)": -62.0, "ωB97M-V in C-PCM": -72.2}, "energy_without_thermal_terms_by_ωB97M-V_kJ_per_mol": -147.5, "centre": "Si3", "centre's_charge": 1.9, "centre's_neighbours": [{"atoms": "Si3–C2", "group": "CH₂(N), which leaves", "length_ang": 1.891, "bond_order": 0.72, "charge": -0.6}, {"atoms": "Si3–F4", "group": "F", "length_ang": 1.735, "bond_order": 0.48, "charge": -0.67, "hydrogen_bonds_accepted": 0, "angle_from_the_leaving_atom": 93}, {"atoms": "Si3–F5", "group": "F", "length_ang": 1.725, "bond_order": 0.48, "charge": -0.67, "hydrogen_bonds_accepted": 0, "angle_from_the_leaving_atom": 91}, {"atoms": "Si3–F6", "group": "F", "length_ang": 1.661, "bond_order": 0.58, "charge": -0.61, "hydrogen_bonds_accepted": 0, "angle_from_the_leaving_atom": 120}, {"atoms": "Si3–O7", "group": "OH", "length_ang": 1.675, "bond_order": 0.71, "charge": -0.91, "hydrogen_bonds_accepted": 1, "angle_from_the_leaving_atom": 121}]}, {"point": "saddle 2", "what": "Between the two ends of its descents, Si3–O8 forms and H17 moves from O8 to O9.", "unstable_mode_per_cm": "94i", "that_mode_mostly_changes": ["Si3–O8"], "free_energy_at_25_C_kJ_per_mol": {"ωB97M-V": -19.6, "PBE0-D3(BJ)": -12.0, "r²SCAN-D4": -23.7, "LC-ωPBE-D3(BJ)": -17.8, "CCSD(T)": -11.5, "ωB97M-V in C-PCM": -21.1}, "energy_without_thermal_terms_by_ωB97M-V_kJ_per_mol": -97.7, "centre": "Si3", "centre's_charge": 1.88, "centre's_neighbours": [{"atoms": "Si3–C2", "group": "CH₂(N), which leaves", "length_ang": 1.924, "bond_order": 0.69, "charge": -0.57}, {"atoms": "Si3–F4", "group": "F", "length_ang": 1.73, "bond_order": 0.48, "charge": -0.66, "hydrogen_bonds_accepted": 0, "angle_from_the_leaving_atom": 91}, {"atoms": "Si3–F5", "group": "F", "length_ang": 1.705, "bond_order": 0.49, "charge": -0.66, "hydrogen_bonds_accepted": 0, "angle_from_the_leaving_atom": 88}, {"atoms": "Si3–F6", "group": "F", "length_ang": 1.673, "bond_order": 0.54, "charge": -0.64, "hydrogen_bonds_accepted": 0, "angle_from_the_leaving_atom": 100}, {"atoms": "Si3–O8", "group": "OH₂", "length_ang": 2.496, "bond_order": 0.14, "charge": -0.8, "hydrogen_bonds_accepted": 0, "angle_from_the_leaving_atom": 80}, {"atoms": "Si3–O10", "group": "OH", "length_ang": 1.706, "bond_order": 0.68, "charge": -0.93, "hydrogen_bonds_accepted": 0, "angle_from_the_leaving_atom": 159}]}, {"point": "intermediate 2", "what": "an adduct", "molecules": "SiCH₇NO₂F₃⁻ + 2 H₂O", "free_energy_at_25_C_kJ_per_mol": {"ωB97M-V": -57.2, "PBE0-D3(BJ)": -41.4, "r²SCAN-D4": -55.4, "LC-ωPBE-D3(BJ)": -53.3, "CCSD(T)": -47.2, "ωB97M-V in C-PCM": -58.5}, "energy_without_thermal_terms_by_ωB97M-V_kJ_per_mol": -148.9, "centre": "Si3", "centre's_charge": 1.83, "centre's_neighbours": [{"atoms": "Si3–C2", "group": "CH₂(N), which leaves", "length_ang": 1.953, "bond_order": 0.63, "charge": -0.57}, {"atoms": "Si3–F4", "group": "F", "length_ang": 1.757, "bond_order": 0.45, "charge": -0.68, "hydrogen_bonds_accepted": 0, "angle_from_the_leaving_atom": 93}, {"atoms": "Si3–F5", "group": "F", "length_ang": 1.744, "bond_order": 0.46, "charge": -0.68, "hydrogen_bonds_accepted": 0, "angle_from_the_leaving_atom": 89}, {"atoms": "Si3–F6", "group": "F", "length_ang": 1.743, "bond_order": 0.48, "charge": -0.66, "hydrogen_bonds_accepted": 0, "angle_from_the_leaving_atom": 178}, {"atoms": "Si3–O8", "group": "OH", "length_ang": 1.8, "bond_order": 0.54, "charge": -0.91, "hydrogen_bonds_accepted": 1, "angle_from_the_leaving_atom": 91}, {"atoms": "Si3–O10", "group": "OH", "length_ang": 1.801, "bond_order": 0.53, "charge": -0.91, "hydrogen_bonds_accepted": 1, "angle_from_the_leaving_atom": 91}]}, {"point": "saddle 3", "what": "Between the two ends of its descents, Si3–C2 breaks and H21 moves from O9 to C2.", "unstable_mode_per_cm": "244i", "that_mode_mostly_changes": ["C2–Si3"], "free_energy_at_25_C_kJ_per_mol": {"ωB97M-V": 42.9, "PBE0-D3(BJ)": 56.3, "r²SCAN-D4": 39.0, "LC-ωPBE-D3(BJ)": 55.5, "CCSD(T)": 52.3, "ωB97M-V in C-PCM": 42.3}, "energy_without_thermal_terms_by_ωB97M-V_kJ_per_mol": -43.6, "centre": "Si3", "centre's_charge": 1.94, "centre's_neighbours": [{"atoms": "Si3–C2", "group": "CH₂(N), which leaves", "length_ang": 2.762, "bond_order": 0.18, "charge": -0.68}, {"atoms": "Si3–F4", "group": "F", "length_ang": 1.702, "bond_order": 0.5, "charge": -0.64, "hydrogen_bonds_accepted": 0, "angle_from_the_leaving_atom": 95}, {"atoms": "Si3–F5", "group": "F", "length_ang": 1.698, "bond_order": 0.51, "charge": -0.65, "hydrogen_bonds_accepted": 0, "angle_from_the_leaving_atom": 78}, {"atoms": "Si3–F6", "group": "F", "length_ang": 1.672, "bond_order": 0.54, "charge": -0.64, "hydrogen_bonds_accepted": 0, "angle_from_the_leaving_atom": 172}, {"atoms": "Si3–O8", "group": "OH", "length_ang": 1.716, "bond_order": 0.63, "charge": -0.89, "hydrogen_bonds_accepted": 1, "angle_from_the_leaving_atom": 83}, {"atoms": "Si3–O10", "group": "OH", "length_ang": 1.718, "bond_order": 0.64, "charge": -0.91, "hydrogen_bonds_accepted": 1, "angle_from_the_leaving_atom": 79}], "other_changing_bonds": [{"atoms": "O9–H21", "length_ang": 1.032, "bond_order": 0.67}]}, {"point": "the products' complex", "molecules": "SiH₂O₂F₃⁻ + CH₅N + 2 H₂O", "free_energy_at_25_C_kJ_per_mol": {"ωB97M-V": -173.4, "PBE0-D3(BJ)": -163.3, "r²SCAN-D4": -176.9, "LC-ωPBE-D3(BJ)": -168.4, "CCSD(T)": -173.4, "ωB97M-V in C-PCM": -181.2}, "energy_without_thermal_terms_by_ωB97M-V_kJ_per_mol": -253.7, "centre": "Si3", "centre's_charge": 1.99, "centre's_neighbours": [{"atoms": "Si3–C2", "group": "CH₃(N), which leaves", "length_ang": 4.397, "bond_order": 0, "charge": -0.32}, {"atoms": "Si3–F4", "group": "F", "length_ang": 1.702, "bond_order": 0.49, "charge": -0.66, "hydrogen_bonds_accepted": 0}, {"atoms": "Si3–F5", "group": "F", "length_ang": 1.722, "bond_order": 0.49, "charge": -0.66, "hydrogen_bonds_accepted": 0}, {"atoms": "Si3–F6", "group": "F", "length_ang": 1.651, "bond_order": 0.58, "charge": -0.61, "hydrogen_bonds_accepted": 0}, {"atoms": "Si3–O8", "group": "OH", "length_ang": 1.655, "bond_order": 0.73, "charge": -0.92, "hydrogen_bonds_accepted": 1}, {"atoms": "Si3–O10", "group": "OH", "length_ang": 1.685, "bond_order": 0.67, "charge": -0.9, "hydrogen_bonds_accepted": 1}]}], "barrier": {"at_25_C_kJ_per_mol": {"ωB97M-V": 108.7, "PBE0-D3(BJ)": 115.9, "r²SCAN-D4": 105.3, "LC-ωPBE-D3(BJ)": 118.0, "CCSD(T)": 114.2, "ωB97M-V in C-PCM": 114.5}, "range_over_the_methods_kJ_per_mol": 12.7, "that_range_as_percent_of_ωB97M-V's_barrier": 12, "by_ωB97M-V_it_runs": "from intermediate 1 to saddle 3", "its_parts_by_ωB97M-V_kJ_per_mol": {"energy_in_a_vacuum": 142.1, "the_continuum": -38.2, "zero_point_energy": 1.4, "thermal_enthalpy": -2.8, "minus_T_times_entropy": 6.3}, "the_same_rise_by_the_structures'_B3LYP-D4_kJ_per_mol": 130.4}, "rates": [{"celsius": 25, "barrier_by_ωB97M-V_kJ_per_mol": 108.7, "log10_of_the_rate_per_second_with_1_mol_per_L_of_etchant": {"ωB97M-V": -6.2, "PBE0-D3(BJ)": -7.5, "r²SCAN-D4": -5.6, "LC-ωPBE-D3(BJ)": -7.9, "CCSD(T)": -7.2, "ωB97M-V in C-PCM": -7.3}, "log10_of_the_dilute_rate_constant_from_the_separate_reactants_by_ωB97M-V_L_per_mol_s": 5.3}, {"celsius": 80, "barrier_by_ωB97M-V_kJ_per_mol": 109.7, "log10_of_the_rate_per_second_with_1_mol_per_L_of_etchant": {"ωB97M-V": -3.4, "PBE0-D3(BJ)": -4.4, "r²SCAN-D4": -2.8, "LC-ωPBE-D3(BJ)": -4.7, "CCSD(T)": -4.2, "ωB97M-V in C-PCM": -4.2}}], "another_path": {"mechanism": "associative: the centre takes a new group, and the bond breaks afterwards", "points": ["the reactants' complex", "saddle 1", "intermediate 1", {"point": "saddle 4", "what": "Between the two ends of its descents, H20 moves from O10 to O7.", "unstable_mode_per_cm": "731i", "that_mode_mostly_changes": ["O7–H20", "O10–H20"], "free_energy_at_25_C_kJ_per_mol": {"ωB97M-V": -38.5, "PBE0-D3(BJ)": -37.1, "r²SCAN-D4": -49.6, "LC-ωPBE-D3(BJ)": -39.9, "CCSD(T)": -29.6, "ωB97M-V in C-PCM": -36.3}, "energy_without_thermal_terms_by_ωB97M-V_kJ_per_mol": -115.5, "centre": "Si3", "centre's_charge": 1.89, "centre's_neighbours": [{"atoms": "Si3–C2", "group": "CH₂(N), which leaves", "length_ang": 1.909, "bond_order": 0.68, "charge": -0.6}, {"atoms": "Si3–F4", "group": "F", "length_ang": 1.756, "bond_order": 0.46, "charge": -0.67, "hydrogen_bonds_accepted": 0, "angle_from_the_leaving_atom": 90}, {"atoms": "Si3–F5", "group": "F", "length_ang": 1.663, "bond_order": 0.58, "charge": -0.61, "hydrogen_bonds_accepted": 0, "angle_from_the_leaving_atom": 120}, {"atoms": "Si3–F6", "group": "F", "length_ang": 1.736, "bond_order": 0.47, "charge": -0.67, "hydrogen_bonds_accepted": 0, "angle_from_the_leaving_atom": 88}, {"atoms": "Si3–O10", "group": "OH", "length_ang": 1.631, "bond_order": 0.82, "charge": -1.01, "hydrogen_bonds_accepted": 1, "angle_from_the_leaving_atom": 121}], "other_changing_bonds": [{"atoms": "O7–H20", "length_ang": 1.264, "bond_order": 0.39}, {"atoms": "O10–H20", "length_ang": 1.169, "bond_order": 0.47}]}, {"point": "intermediate 3", "what": "an adduct", "molecules": "SiCH₅NOF₃⁻ + 3 H₂O", "free_energy_at_25_C_kJ_per_mol": {"ωB97M-V": -40.7, "PBE0-D3(BJ)": -37.0, "r²SCAN-D4": -47.4, "LC-ωPBE-D3(BJ)": -40.5, "CCSD(T)": -31.2, "ωB97M-V in C-PCM": -38.7}, "energy_without_thermal_terms_by_ωB97M-V_kJ_per_mol": -128.2, "centre": "Si3", "centre's_charge": 1.86, "centre's_neighbours": [{"atoms": "Si3–C2", "group": "CH₂(N), which leaves", "length_ang": 1.914, "bond_order": 0.67, "charge": -0.6}, {"atoms": "Si3–F4", "group": "F", "length_ang": 1.669, "bond_order": 0.57, "charge": -0.62, "hydrogen_bonds_accepted": 0, "angle_from_the_leaving_atom": 119}, {"atoms": "Si3–F5", "group": "F", "length_ang": 1.755, "bond_order": 0.45, "charge": -0.68, "hydrogen_bonds_accepted": 0, "angle_from_the_leaving_atom": 87}, {"atoms": "Si3–F6", "group": "F", "length_ang": 1.781, "bond_order": 0.43, "charge": -0.68, "hydrogen_bonds_accepted": 0, "angle_from_the_leaving_atom": 88}, {"atoms": "Si3–O10", "group": "O", "length_ang": 1.61, "bond_order": 0.91, "charge": -1.1, "hydrogen_bonds_accepted": 2, "angle_from_the_leaving_atom": 121}]}, {"point": "saddle 5", "what": "Between the two ends of its descents, Si3–C2 breaks, H15 moves from N1 to O9 and H18 moves from O9 to C2.", "unstable_mode_per_cm": "257i", "that_mode_mostly_changes": ["C2–Si3", "C2–H18"], "free_energy_at_25_C_kJ_per_mol": {"ωB97M-V": 64.3, "PBE0-D3(BJ)": 70.5, "r²SCAN-D4": 57.1, "LC-ωPBE-D3(BJ)": 77.0, "CCSD(T)": 67.8, "ωB97M-V in C-PCM": 63.2}, "energy_without_thermal_terms_by_ωB97M-V_kJ_per_mol": -10.5, "centre": "Si3", "centre's_charge": 1.97, "centre's_neighbours": [{"atoms": "Si3–C2", "group": "CH₂(N), which leaves", "length_ang": 2.753, "bond_order": 0.19, "charge": -0.69}, {"atoms": "Si3–F4", "group": "F", "length_ang": 1.62, "bond_order": 0.6, "charge": -0.59, "hydrogen_bonds_accepted": 0, "angle_from_the_leaving_atom": 78}, {"atoms": "Si3–F5", "group": "F", "length_ang": 1.654, "bond_order": 0.57, "charge": -0.62, "hydrogen_bonds_accepted": 0, "angle_from_the_leaving_atom": 174}, {"atoms": "Si3–F6", "group": "F", "length_ang": 1.621, "bond_order": 0.6, "charge": -0.59, "hydrogen_bonds_accepted": 0, "angle_from_the_leaving_atom": 86}, {"atoms": "Si3–O7", "group": "O", "length_ang": 1.57, "bond_order": 1.0, "charge": -1.07, "hydrogen_bonds_accepted": 3, "angle_from_the_leaving_atom": 80}], "other_changing_bonds": [{"atoms": "C2–H18", "length_ang": 1.821, "bond_order": 0.15}, {"atoms": "O9–H18", "length_ang": 1.022, "bond_order": 0.69}]}, "the products' complex"], "barrier_at_25_C_kJ_per_mol": {"ωB97M-V": 130.0, "PBE0-D3(BJ)": 130.2, "r²SCAN-D4": 123.4, "LC-ωPBE-D3(BJ)": 139.5, "CCSD(T)": 129.8, "ωB97M-V in C-PCM": 135.4}}, "net_reaction": {"about": "That bond's reaction with the neutral reagent, between separate molecules in the continuum with no explicit water, each at 1 mol/L but for water, which is pure. Against eight measured equilibria, ωB97M-V's net reactions are 28 kJ/mol (109%) too favourable for the four in which HF replaces a borate's OH, and 6 (47%) off on average for the rest.", "smiles": "NC[Si](F)(F)F + O >> CN + O[Si](F)(F)F", "free_energy_at_25_C_kJ_per_mol": {"ωB97M-V": -104.3, "PBE0-D3(BJ)": -99.7, "r²SCAN-D4": -109.8, "LC-ωPBE-D3(BJ)": -99.3, "CCSD(T)": -108.5, "ωB97M-V in C-PCM": -106.3}, "energy_without_thermal_terms_by_ωB97M-V_kJ_per_mol": -94.0}, "starts_in_the_search": 8471, "series": ["SiF₃ bound to an organic group, in which what changes is the group that leaves", "SiF₃–CH₂NH₂ with each etchant"], "structures_ang": {"the separate cluster": ["N 1.135 0.124 1.022", "C -0.263 0.275 0.592", "Si -0.442 -0.166 -1.182", "F 0.353 0.814 -2.162", "F -1.962 -0.135 -1.673", "F 0.101 -1.630 -1.522", "H 1.262 0.545 1.944", "H 1.379 -0.863 1.120", "H -0.560 1.335 0.673", "H -1.003 -0.297 1.188"], "the reactants' complex": ["N -0.897 0.056 -1.759", "C -1.132 -0.830 -0.608", "Si -2.180 -0.043 0.684", "F -3.556 0.490 0.061", "F -2.610 -1.068 1.829", "F -1.562 1.236 1.406", "O 0.534 -0.892 2.493", "O 2.556 -0.852 -0.873", "O 1.872 0.795 1.031", "O 0.654 2.259 -0.842", "H -1.763 0.227 -2.273", "H -0.265 -0.406 -2.417", "H -0.170 -1.077 -0.135", "H -1.607 -1.796 -0.871", "H 1.078 -0.234 1.937", "H 2.251 -0.425 -1.686", "H 2.311 -0.198 -0.132", "H 0.618 -1.735 2.026", "H 2.655 1.162 1.465", "H 0.070 1.556 -1.223", "H 1.144 1.776 -0.112"], "saddle 1": ["N -1.016 -1.764 0.159", "C -0.418 -1.748 1.496", "Si 0.762 -0.383 1.884", "F 0.461 1.048 1.250", "F 0.672 -0.125 3.469", "F 2.312 -0.708 1.680", "O 0.886 3.479 -0.716", "O 1.399 -0.422 -1.046", "O -2.287 0.596 -0.736", "O -0.116 1.460 -2.019", "H -1.577 -2.610 0.046", "H -0.286 -1.780 -0.555", "H -1.217 -1.641 2.251", "H 0.118 -2.683 1.762", "H 0.990 3.113 0.174", "H 1.572 -1.080 -1.734", "H 0.816 0.285 -1.493", "H -1.921 -0.249 -0.366", "H -1.516 0.959 -1.266", "H 0.496 2.708 -1.257", "H -0.131 1.546 -2.983"], "intermediate 1": ["N -0.631 0.185 1.829", "C -0.398 1.433 1.076", "Si 1.103 1.443 -0.075", "F 1.894 0.161 0.786", "F 0.464 2.796 -0.933", "F 2.416 2.391 0.296", "O 1.119 0.562 -1.500", "O -1.553 -0.093 -2.201", "O -1.201 -1.729 0.056", "O 1.138 -2.230 -1.275", "H -1.013 -1.033 0.791", "H -1.363 0.318 2.530", "H -0.298 2.310 1.747", "H -1.287 1.635 0.457", "H -1.605 -0.718 -1.446", "H 0.214 -0.087 2.334", "H -0.642 0.259 -2.112", "H 1.330 -0.392 -1.386", "H -1.768 -2.405 0.456", "H 1.779 -2.644 -0.679", "H 0.303 -2.162 -0.748"], "saddle 2": ["N -0.197 -1.683 -0.156", "C 0.773 -0.927 -1.002", "Si 2.066 0.145 -0.065", "F 1.535 -0.478 1.459", "F 2.416 0.917 -1.545", "F 3.390 -0.876 -0.133", "O -4.018 0.552 -0.678", "O 0.065 1.630 0.081", "O -1.903 0.088 0.781", "O 2.739 1.496 0.732", "H 0.280 -2.179 0.601", "H -0.717 -2.378 -0.702", "H 0.182 -0.316 -1.696", "H 1.330 -1.658 -1.609", "H -3.206 0.390 -0.089", "H 0.293 2.243 0.794", "H -0.732 1.096 0.422", "H -3.968 1.488 -0.918", "H -2.066 0.040 1.733", "H 2.666 1.417 1.693", "H -0.926 -1.006 0.298"], "intermediate 2": ["N -1.334 0.703 0.738", "C 0.062 0.429 1.215", "Si 1.219 -0.426 -0.105", "F -0.039 -0.477 -1.331", "F 2.513 -0.407 1.064", "F 2.300 -1.187 -1.241", "O -0.432 2.635 -1.260", "O 0.702 -2.058 0.452", "O -1.957 -2.141 0.540", "O 1.731 1.178 -0.740", "H -1.305 1.326 -0.089", "H -1.915 1.157 1.452", "H 0.478 1.396 1.531", "H -0.033 -0.195 2.115", "H 0.414 2.105 -1.140", "H 1.060 -2.745 -0.127", "H -0.707 2.463 -2.172", "H -1.795 -0.188 0.478", "H -0.956 -2.184 0.467", "H 2.279 1.070 -1.530", "H -2.284 -2.456 -0.315"], "saddle 3": ["N -0.909 -1.906 -0.931", "C 0.151 -1.336 -0.017", "Si -1.017 1.057 0.719", "F -0.086 2.003 -0.347", "F -1.845 -0.048 1.706", "F -1.888 2.372 1.274", "O 2.886 1.014 0.899", "O 0.293 1.109 1.827", "O 1.707 0.321 -1.620", "O -2.040 0.577 -0.575", "H -1.693 -1.227 -0.938", "H -1.271 -2.837 -0.688", "H 1.059 -1.940 -0.193", "H -0.174 -1.581 1.003", "H 2.699 0.768 -0.031", "H 0.163 0.506 2.571", "H 1.978 1.065 1.286", "H -0.571 -1.963 -1.898", "H 1.293 1.198 -1.669", "H -1.804 1.020 -1.402", "H 1.069 -0.171 -0.975"], "the products' complex": ["N 0.943 -1.156 1.808", "C 0.178 -1.201 3.061", "Si -1.539 0.337 -0.683", "F -1.538 1.916 -1.319", "F -1.654 -1.271 -0.078", "F -2.994 0.656 0.029", "O 1.873 1.784 -1.217", "O -0.156 0.653 0.170", "O 0.793 0.726 -3.608", "O -1.506 -0.250 -2.262", "H -1.518 -1.217 -2.305", "H 0.970 -2.081 1.375", "H 0.586 -1.910 3.803", "H -0.862 -1.488 2.845", "H 0.236 -0.085 0.761", "H 1.128 1.425 -0.665", "H 1.781 2.747 -1.165", "H 1.915 -0.902 1.994", "H 1.239 1.140 -2.836", "H -0.038 0.372 -3.226", "H 0.161 -0.199 3.517"], "saddle 4": ["N -0.439 1.668 0.855", "C -1.554 0.722 0.542", "Si -1.360 -0.222 -1.105", "F -0.376 1.093 -1.725", "F -2.389 0.082 -2.375", "F -2.545 -1.351 -0.528", "O 2.153 -0.741 -1.338", "O 0.397 -2.407 1.183", "O 1.849 0.084 1.100", "O -0.197 -1.352 -1.281", "H 0.465 1.150 0.998", "H -0.289 2.319 0.076", "H -2.490 1.303 0.529", "H -1.621 0.017 1.380", "H 2.302 -0.014 -1.958", "H 0.967 -1.653 1.430", "H 0.098 -2.143 0.276", "H -0.624 2.220 1.701", "H 2.672 0.430 1.476", "H 0.919 -1.016 -1.374", "H 2.061 -0.190 0.137"], "intermediate 3": ["N 0.018 -0.133 -1.926", "C 0.790 0.935 -1.219", "Si -0.071 1.625 0.345", "F -0.569 3.218 0.371", "F 1.504 2.218 0.843", "F -1.639 1.285 -0.429", "O -2.106 -1.152 1.324", "O 1.506 -1.133 1.876", "O -0.043 -2.302 -0.130", "O -0.332 0.698 1.636", "H -0.951 0.172 -2.075", "H -0.020 -1.005 -1.339", "H 0.959 1.753 -1.937", "H 1.771 0.512 -0.969", "H -1.444 -0.376 1.450", "H 2.360 -0.739 1.644", "H -2.771 -0.798 0.715", "H 0.427 -0.380 -2.835", "H 0.650 -2.001 0.505", "H 0.834 -0.368 1.820", "H -0.874 -2.030 0.329"], "saddle 5": ["N -0.546 -1.742 0.739", "C -1.307 -0.576 1.327", "Si 0.504 1.415 0.749", "F 0.419 1.501 2.364", "F 1.566 2.670 0.574", "F -0.762 2.210 0.124", "O 1.199 0.200 0.038", "O 0.044 -0.437 -2.376", "O -2.410 0.252 -1.122", "O 3.741 0.170 -0.727", "H 0.367 -1.345 0.428", "H -0.384 -2.545 1.360", "H -0.913 -0.456 2.347", "H -2.351 -0.917 1.449", "H -1.008 -2.105 -0.102", "H -0.879 -0.251 -2.097", "H 0.551 -0.215 -1.557", "H -1.959 0.149 -0.211", "H -2.413 1.209 -1.268", "H 3.760 0.598 -1.596", "H 2.782 0.215 -0.444"]}, "run_times": ["search by a learned potential (OrbMol-v2) plus a model of solvation, 2 runs (11 to 21 atoms): 298 to 1,488 s each on 16 vCPUs (AMD EPYC).", "convergence of saddles, with the descents to their ends, by B3LYP-D4 in C-PCM water, in PySCF, 5 runs (21 atoms): 272 to 671 s each on 8 vCPUs (AMD EPYC, Intel Xeon).", "relaxation of the lowest candidates by B3LYP-D4 in C-PCM water, in PySCF, 7 runs (21 atoms): 28 to 444 s each on 8 vCPUs (AMD EPYC, Intel Xeon).", "vibrations by B3LYP-D4 in C-PCM water, in PySCF, 10 runs (21 atoms): 240 to 710 s each on 16 vCPUs (AMD EPYC, Intel Xeon).", "search by a learned potential (OrbMol-v2) plus a model of solvation, 4 runs (3 to 10 atoms): 10 to 93 s each on 4 vCPUs (AMD EPYC).", "relaxation of the lowest candidates by B3LYP-D4 in C-PCM water, in PySCF, 5 runs (3 to 11 atoms): 12 to 108 s each on 4 vCPUs (AMD EPYC).", "vibrations by B3LYP-D4 in C-PCM water, in PySCF, 5 runs (3 to 11 atoms): 7 to 122 s each on 4 vCPUs (AMD EPYC).", "def2-TZVPD single points in PySCF, in four functionals in SMD water, and in ωB97M-V also in C-PCM and a vacuum, 15 runs (3 to 21 atoms): 18 to 697 s each on 4 vCPUs (AMD EPYC, Intel Xeon)."]}